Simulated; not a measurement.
{"material": "amorphous SiO₂/largely crystalline HfO₂ with an oxide layer of 50% Ca and 50% Pr", "family": "dipole layers between amorphous silica and largely crystalline hafnia", "design": {"dopant": "Pr", "codopant": "Ca", "share": 50}, "added_cations_1e14_per_cm2": {"Ca": 3.63, "Pr": 3.63}, "method": "Learned potentials made this structure. NEP89 quenched the two films, and PET-MAD relaxed them, and then, with every mass set to 25 u, melted the middle of the stack at 5000 K, held it at 3200 K for 4.5 ps, cooled it to 1400 K in 9 ps and then to 100 K, and relaxed it. r²SCAN in our DFT code at 500 eV (PAW, Γ point, dipole correction) then relaxed it for up to 12 steps, towards 0.12 eV/Å. Atoms tagged 0 stayed where the potentials put them, and those tagged 2 moved as one body. The undoped stacks' and crystalline oxides' values were calculated beforehand in our DFT code, with the same PAW files. A threshold shift is the vacuum step of a blank, which is the same stack with a layer of HfO₂, less this stack's. The learned potential is poor for open 4f shells, so it melted La in place of Pr, and only the DFT relaxation tells the two apart. There Pr is trivalent, with its 4f electrons held in the core, so their levels are left out of the gap.", "check_against_measurements": "This method missed its check: for six elements, differences between mean shifts were 0.32 V off, where 0.25 was allowed and predicting no change gives 0.44. That supports a large change's direction, and not its size. The other quantities are unchecked. No measured shift was compared for Ca. No measured shift was compared for Pr.", "limits": "There is no silicon channel, gate metal or fixed charge, and the layer was put at the interface by hand. The potentials have no explicit long-range electrostatics. PET-MAD's energies favour large dipoles more than r²SCAN's do, so it probably exaggerates differences between layers. The slab's free faces can set its gap. The melt's height is fixed by an assumed volume for each oxide, which the added thickness mostly repeats.", "note": "This is one small glass. Its step scatters from glass to glass by 0.6 to 1.2 V, depending on the layer, so only the mean of many is a prediction. A state's shares are as our DFT code divides it among the atoms, and another division would give other shares.", "caution": "Some of these results are doubtful; see the notes after them.", "zero_of_the_shifts": "The blank only adds HfO₂ to HfO₂, which should shift nothing, yet its vacuum step lies 0.26 ± 0.05 V from that of the stack with no layer, for an unknown cause. So the zero of these shifts is unsure by about that much, and those from the blank were mostly more negative than the measured ones.", "threshold_shift_of_all_cells_V": {"mean": -0.807, "standard_error": 0.086, "cells": 125, "mean_from_the_stack_with_no_layer": -0.549}, "r2SCAN": {"vacuum_step_hafnia_less_silica_eV": -1.058, "slab_gap_eV": 3.988, "highest_filled_state_shares": {"O": 0.95, "Si": 0.0, "Hf": 0.03, "Pr": 0.01, "Ca": 0.01}, "lowest_empty_state_shares": {"O": 0.47, "Si": 0.01, "Hf": 0.09, "Pr": 0.26, "Ca": 0.17}, "threshold_shift_V": -0.56, "largest_force_left_eV_per_angstrom": 0.099, "dopants": {"Ca": {"effective_coordination_number": 4.22, "oxygen_bond_angstrom": 2.313, "share_of_its_oxygens_on_Si": 0.69, "share_of_its_oxygens_on_Hf": 0.44}, "Pr": {"effective_coordination_number": 4.96, "oxygen_bond_angstrom": 2.376, "share_of_its_oxygens_on_Si": 0.41, "share_of_its_oxygens_on_Hf": 0.59}}, "Si_O_Si_bridges": 41, "oxygens_on_one_Si": 14, "O_O_bonds": 0}, "structure_from_the_learned_potentials": {"cell_angstrom": [10.5, 10.5, 29.0], "elements": "O O O O Si O Si O O O O O Si O O Si Si Si O Si Si O O O Si O Si O O Si O O O Si O O O O O Si Si O O Si O O O O O Si Si O O O O O O Si Si O Si O O O Si Si O O Si O O Si O O Hf Hf O O O O O O O O O Hf Hf O Hf O Hf Hf Hf Hf O O Hf O Hf O O O O O O O O Hf Hf O Hf Hf Hf O O O Hf O O O O O O Hf O Hf O O O O O O Hf Hf O O O Hf O O O O Hf Hf O Pr O Ca O O O Ca O O Pr Ca O Pr Pr O O Ca", "tags": "101100001101111010111001000011101101111100010001011101000000111001010010112112121122211212111222212212111212222211222221211211111212212111122212111111111111111111", "positions_angstrom": [[2.408, 5.757, 10.108], [8.443, 6.073, 7.745], [9.335, 3.008, 11.997], [5.285, 0.088, 11.765], [9.724, 2.888, 8.226], [2.887, 0.908, 7.93], [4.263, 3.494, 6.898], [10.034, 6.24, 5.735], [0.888, 9.226, 9.974], [2.564, 9.737, 11.918], [4.219, 4.968, 6.232], [10.086, 6.447, 10.114], [3.652, 1.72, 9.135], [3.365, 8.184, 10.088], [5.47, 3.838, 11.03], [7.697, 0.242, 5.756], [4.01, 10.105, 12.682], [8.454, 5.959, 6.112], [7.292, 1.537, 11.03], [6.206, 5.218, 10.934], [5.31, 5.202, 13.639], [3.634, 6.554, 8.093], [2.22, 6.694, 5.929], [1.215, 2.635, 13.238], [1.938, 1.7, 6.844], [7.77, 4.581, 5.521], [6.352, 8.117, 6.015], [4.83, 7.526, 5.871], [5.15, 6.279, 10.204], [6.118, 0.605, 10.45], [9.537, 0.404, 11.84], [3.028, 2.708, 6.142], [8.921, 8.789, 8.904], [8.984, 5.58, 9.213], [8.655, 2.882, 7.039], [9.337, 1.941, 9.507], [7.91, 10.153, 17.152], [0.871, 4.67, 11.701], [2.914, 1.82, 10.522], [8.93, 1.69, 11.09], [7.491, 9.409, 8.399], [9.236, 10.458, 5.312], [0.541, 7.594, 7.83], [2.052, 8.63, 10.892], [6.641, 9.567, 5.283], [3.904, 3.24, 8.491], [10.012, 4.357, 8.861], [6.791, 9.754, 9.822], [6.643, 8.289, 7.598], [3.715, 6.675, 9.645], [0.064, 3.727, 12.837], [6.949, 0.138, 14.713], [7.672, 0.173, 7.39], [1.393, 7.386, 11.741], [0.144, 10.117, 7.597], [0.609, 8.67, 5.428], [5.844, 3.1, 6.727], [0.024, 8.908, 8.678], [0.727, 7.261, 6.229], [7.322, 1.73, 5.204], [0.96, 6.04, 10.893], [5.718, 3.717, 14.127], [6.32, 5.858, 12.487], [1.306, 0.767, 5.672], [0.179, 10.134, 5.967], [7.021, 9.569, 15.916], [0.671, 2.4, 7.645], [10.117, 4.678, 14.008], [3.73, 6.478, 6.496], [7.495, 7.1, 5.469], [5.168, 1.131, 9.286], [7.357, 3.101, 6.11], [4.874, 1.846, 15.976], [2.41, 6.001, 19.264], [7.476, 7.161, 23.368], [9.377, 3.716, 19.602], [5.024, 8.535, 19.913], [8.624, 1.912, 23.796], [7.469, 4.97, 16.166], [8.95, 3.663, 21.983], [7.568, 9.162, 19.78], [7.822, 7.308, 18.026], [3.374, 5.408, 23.794], [0.976, 3.659, 21.79], [0.937, 8.911, 23.749], [1.076, 0.181, 19.705], [0.549, 1.96, 17.013], [8.625, 8.91, 23.796], [6.668, 6.74, 16.335], [6.225, 3.664, 21.784], [4.193, 8.792, 17.99], [6.584, 0.459, 19.716], [0.963, 7.186, 19.617], [7.476, 3.662, 23.37], [3.38, 8.915, 23.793], [6.184, 8.913, 23.738], [4.816, 8.914, 22.263], [7.565, 2.186, 19.307], [10.068, 8.912, 22.274], [3.379, 1.912, 23.792], [5.283, 6.761, 17.911], [3.695, 3.662, 21.975], [3.116, 10.236, 17.001], [2.223, 8.986, 19.223], [10.228, 8.952, 20.126], [3.7, 7.162, 21.983], [0.041, 10.484, 17.933], [4.815, 1.914, 22.263], [7.479, 0.16, 23.37], [0.935, 1.913, 23.751], [10.067, 1.913, 22.275], [2.229, 3.66, 23.373], [9.003, 8.939, 18.373], [3.717, 5.108, 13.231], [8.948, 7.165, 21.978], [6.179, 5.413, 23.74], [2.229, 7.162, 23.374], [6.226, 7.16, 21.782], [0.978, 7.165, 21.789], [5.085, 1.874, 20.21], [3.699, 0.164, 21.976], [10.193, 5.538, 20.153], [7.663, 8.182, 15.208], [2.234, 0.161, 23.375], [2.098, 1.555, 18.725], [6.431, 7.071, 19.643], [5.239, 6.244, 14.926], [10.184, 1.845, 20.167], [1.018, 0.583, 15.635], [0.931, 5.416, 23.742], [5.173, 5.464, 20.169], [8.622, 5.414, 23.793], [4.813, 5.411, 22.265], [3.902, 1.621, 17.675], [6.183, 1.915, 23.737], [5.216, 0.173, 18.322], [7.66, 4.85, 19.413], [6.05, 3.67, 19.673], [10.428, 3.762, 17.986], [8.952, 0.162, 21.984], [0.978, 0.161, 21.794], [6.227, 0.161, 21.784], [1.436, 9.175, 16.559], [10.063, 5.415, 22.269], [0.142, 7.756, 17.737], [7.109, 2.505, 15.553], [1.337, 8.673, 14.682], [9.66, 4.851, 16.095], [5.665, 8.841, 16.486], [2.347, 2.982, 16.553], [9.438, 2.477, 15.968], [6.819, 9.054, 13.082], [2.926, 7.633, 16.746], [4.822, 3.481, 18.095], [0.805, 0.26, 13.4], [3.251, 3.845, 11.19], [7.668, 5.34, 10.152], [3.4, 5.265, 17.589], [3.41, 2.789, 14.46], [3.393, 0.719, 13.628], [4.588, 8.761, 13.332], [3.154, 7.352, 14.314]]}, "structure_after_r2SCAN": {"cell_angstrom": [10.5, 10.5, 29.0], "elements": "O O O O Si O Si O O O O O Si O O Si Si Si O Si Si O O O Si O Si O O Si O O O Si O O O O O Si Si O O Si O O O O O Si Si O O O O O O Si Si O Si O O O Si Si O O Si O O Si O O Hf Hf O O O O O O O O O Hf Hf O Hf O Hf Hf Hf Hf O O Hf O Hf O O O O O O O O Hf Hf O Hf Hf Hf O O O Hf O O O O O O Hf O Hf O O O O O O Hf Hf O O O Hf O O O O Hf Hf O Pr O Ca O O O Ca O O Pr Ca O Pr Pr O O Ca", "tags": "101100001101111010111001000011101101111100010001011101000000111001010010112112121122211212111222212212111212222211222221211211111212212111122212111111111111111111", "positions_angstrom": [[2.467, 5.821, 10.14], [8.443, 6.073, 7.745], [9.326, 3.092, 11.971], [5.278, 0.081, 11.719], [9.724, 2.888, 8.226], [2.887, 0.908, 7.93], [4.263, 3.494, 6.898], [10.034, 6.24, 5.735], [0.87, 9.26, 9.974], [2.538, 9.813, 11.913], [4.219, 4.968, 6.232], [10.125, 6.487, 10.08], [3.663, 1.722, 9.128], [3.352, 8.272, 10.052], [5.429, 3.993, 10.982], [7.697, 0.242, 5.756], [3.998, 10.195, 12.662], [8.454, 5.959, 6.112], [7.297, 1.573, 11.045], [6.196, 5.355, 10.929], [5.232, 5.293, 13.633], [3.634, 6.554, 8.093], [2.22, 6.694, 5.929], [1.225, 2.769, 13.224], [1.938, 1.7, 6.844], [7.77, 4.581, 5.521], [6.352, 8.117, 6.015], [4.83, 7.526, 5.871], [5.213, 6.467, 10.177], [6.138, 0.635, 10.444], [9.604, 0.502, 11.843], [3.028, 2.708, 6.142], [8.919, 8.779, 8.898], [9.001, 5.601, 9.217], [8.655, 2.882, 7.039], [9.322, 1.956, 9.502], [8.06, 10.21, 16.87], [0.876, 4.725, 11.656], [2.922, 1.822, 10.508], [8.938, 1.749, 11.092], [7.491, 9.409, 8.399], [9.236, 10.458, 5.312], [0.541, 7.594, 7.83], [2.05, 8.696, 10.887], [6.641, 9.567, 5.283], [3.904, 3.24, 8.491], [10.012, 4.357, 8.861], [6.813, 9.781, 9.823], [6.643, 8.289, 7.598], [3.743, 6.761, 9.638], [0.053, 3.828, 12.803], [6.904, 0.174, 14.523], [7.672, 0.173, 7.39], [1.41, 7.445, 11.737], [0.144, 10.117, 7.597], [0.609, 8.67, 5.428], [5.844, 3.1, 6.727], [0.024, 8.908, 8.678], [0.727, 7.261, 6.229], [7.322, 1.73, 5.204], [0.996, 6.101, 10.876], [5.68, 3.796, 14.035], [6.239, 6.006, 12.497], [1.306, 0.767, 5.672], [0.179, 10.134, 5.967], [7.037, 9.632, 15.744], [0.671, 2.4, 7.645], [10.077, 4.808, 13.937], [3.73, 6.478, 6.496], [7.495, 7.1, 5.469], [5.183, 1.149, 9.276], [7.357, 3.101, 6.11], [4.93, 2.061, 16.067], [2.47, 6.28, 19.261], [7.548, 7.406, 23.347], [9.436, 3.971, 19.578], [5.087, 8.766, 19.883], [8.696, 2.157, 23.774], [7.404, 5.062, 16.098], [9.022, 3.908, 21.962], [7.635, 9.427, 19.68], [7.837, 7.492, 17.958], [3.446, 5.653, 23.772], [1.049, 3.904, 21.769], [1.01, 9.156, 23.727], [1.085, 0.416, 19.678], [0.56, 2.179, 16.983], [8.698, 9.155, 23.775], [6.635, 6.828, 16.311], [6.297, 3.909, 21.762], [4.243, 8.999, 17.954], [6.635, 0.687, 19.727], [1.014, 7.433, 19.599], [7.549, 3.907, 23.348], [3.452, 9.16, 23.771], [6.256, 9.158, 23.716], [4.888, 9.159, 22.241], [7.608, 2.395, 19.319], [10.14, 9.157, 22.252], [3.451, 2.157, 23.771], [5.286, 6.933, 17.896], [3.768, 3.907, 21.954], [3.201, 10.462, 16.994], [2.261, 9.238, 19.164], [10.27, 9.199, 20.094], [3.772, 7.407, 21.962], [0.062, 10.73, 17.885], [4.888, 2.159, 22.241], [7.552, 0.406, 23.348], [1.007, 2.158, 23.729], [10.139, 2.158, 22.254], [2.301, 3.905, 23.352], [9.038, 9.13, 18.274], [3.642, 5.146, 13.236], [9.021, 7.41, 21.956], [6.251, 5.658, 23.719], [2.301, 7.407, 23.352], [6.298, 7.405, 21.76], [1.05, 7.41, 21.768], [5.09, 2.103, 20.151], [3.771, 0.41, 21.955], [10.252, 5.778, 20.126], [7.576, 8.194, 15.048], [2.306, 0.406, 23.353], [2.14, 1.763, 18.691], [6.464, 7.282, 19.602], [5.133, 6.299, 14.952], [10.249, 2.094, 20.139], [1.163, 0.867, 15.613], [1.004, 5.661, 23.72], [5.26, 5.699, 20.175], [8.694, 5.66, 23.771], [4.885, 5.656, 22.243], [4.003, 1.835, 17.796], [6.255, 2.16, 23.715], [5.314, 0.364, 18.301], [7.71, 5.07, 19.358], [6.099, 3.911, 19.647], [10.427, 3.99, 17.933], [9.024, 0.407, 21.962], [1.05, 0.406, 21.772], [6.299, 0.406, 21.762], [1.498, 9.434, 16.559], [10.135, 5.66, 22.247], [0.196, 7.997, 17.705], [7.107, 2.54, 15.349], [1.319, 8.898, 14.685], [9.59, 4.962, 16.027], [5.701, 8.997, 16.442], [2.341, 3.323, 16.549], [9.421, 2.628, 15.954], [6.714, 8.86, 12.965], [2.945, 7.854, 16.695], [4.81, 3.756, 18.123], [0.876, 0.412, 13.372], [3.207, 3.851, 11.216], [7.69, 5.444, 10.19], [3.369, 5.466, 17.518], [3.39, 2.903, 14.534], [3.424, 0.87, 13.551], [4.506, 8.83, 13.33], [3.06, 7.475, 14.326]]}, "notes_on_the_results": {"known_limit": "Where our DFT code holds a lanthanide's 4f shell in the core, it uses pslibrary's PAW files with an added f projector. That projector was set by agreement with VASP, so a repeat in VASP isn't wholly independent. "}, "run_times": ["melt and quench of 2 cells with the learned potential PET-MAD, 64 runs (162 atoms): 2,072 to 5,404 s each on 4 vCPUs (AMD EPYC, Intel Xeon).", "r²SCAN relaxation in our DFT code, 126 runs (162 atoms): 146 to 1,388 s each on 16 vCPUs (AMD EPYC, Intel Xeon).", "HSE06 single point in our DFT code, 4 runs (162 atoms): 453 to 1,267 s each on 16 vCPUs (AMD EPYC, Intel Xeon)."]}